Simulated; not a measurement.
{"material": "amorphous Ge₄₄S₃₁Te₁₈Se₇", "family": "infrared chalcogenide glasses", "design": {"base": "Ge", "second": "Te", "second_percent": 18, "third": "Se", "third_percent": 7, "fourth": "S", "fourth_percent": 31}, "nominal_atomic_percent": {"Ge": 44.0, "S": 31.0, "Se": 7.0, "Te": 18.0}, "method": "One cell of this glass, which learned potentials quenched from the melt and DFT then relaxed. One cell's values scatter about the glass's. The melts were cooled under a load, which was chosen to bring six trial glasses near their measured densities. So fast a quench leaves more disorder than a real glass has, and the composition may really crystallise or unmix. VASP then calculated the cells in r²SCAN+rVV10 at one k-point, without spin. A cell counts as relaxed if no force is over 0.15 eV/Å. A learned potential proposes how the ions follow a strain or a field, and directions in which it slides are pinned. That can leave one cell's modulus a fifth too high. The moduli are Voigt's averages, an upper bound. Neighbours are counted within 0.4 Å of the sum of their covalent radii but not across four-membered rings, and their means are over the atoms. The mean bond length averages each kind of bond's median. The formation energy is from the elements' crystals and molecules, whose runs had their own cutoff and k-meshes, with no correction. The electrons' responses are plain r²SCAN's. The spectrum is of independent electrons on a finer mesh, with the empty bands raised by HSE06's shift. Tauc's line is fitted where α is 100,000 to 400,000 per cm. The index is at 1550 nm, from that spectrum alone. The index leaves out the defects' absorption, below the Tauc gap or under 0.25 eV in r²SCAN. A nearly gapless cell's index can be a fifth from the others'.", "check_against_measurements": {"summary": "Against measurements on chalcogenide films and glasses, this method's mean error, and its root-mean-square error in a change, were: density 3% low and 4% (32 cases, and 1 with no value); Young's modulus 14% low and 20% (32 cases); index 7% high and 11% (18 cases); dielectric constant κ 4% high and 24% (8 cases, and 2 with no value); Tauc gap 22% low and 29% (27 cases). Over amorphous materials of all sorts, they were 1% high and 2% for 50 bond lengths, and 1% high and 13% for 53 coordination numbers. Between like materials the Tauc gap did no better than predicting no change. There were too few cases to judge dielectric constant κ. No formation energy or thermal conductivity was compared.", "properties": {"density": {"bar": "met", "least_change_taken_as_resolved": "10%"}, "Young's modulus": {"bar": "missed, with an error in a change of 20%, against a bar of 13% and 44% for predicting no change", "least_change_taken_as_resolved": "22%"}, "refractive index": {"bar": "missed, with an error in a change of 11%, against a bar of 3.5% and 22% for predicting no change", "least_change_taken_as_resolved": "13%"}, "mean bond length": {"bar": "missed, with an error in a change of 2.7% among films, against a bar of 2% and 22% for predicting no change", "least_change_taken_as_resolved": "4%"}, "mean coordination number": {"bar": "missed, with an error in a change of 13% (15% among films), against a bar of 10% and 69% for predicting no change", "least_change_taken_as_resolved": "17%"}}, "failed": {"Tauc gap, between like materials": "an error in a change of 29%, against a bar of 9% and 24% for predicting no change"}}, "atoms_in_the_cell": {"Ge": 44, "S": 31, "Se": 7, "Te": 18}, "density_g_per_cm3": 4.263, "youngs_modulus_gpa": 25.976, "mean_coordination": 2.82, "mean_bond_length_angstrom": 2.435, "formation_energy_ev_per_atom": -0.118, "bulk_modulus_gpa": 18.741, "shear_modulus_gpa": 10.235, "failures": [], "structure_from_the_learned_potential": {"cubic_cell_side_angstrom": 14.032, "positions_angstrom": {"Ge": [[10.358, 10.699, 4.82], [13.942, 12.364, 7.267], [8.304, 6.136, 8.434], [9.978, 4.23, 1.17], [0.247, 3.816, 1.064], [0.559, 13.872, 2.657], [5.718, 13.072, 5.362], [12.382, 1.279, 7.11], [6.251, 4.712, 5.609], [11.767, 9.302, 1.525], [10.507, 10.737, 12.274], [5.088, 1.484, 7.562], [14.001, 7.019, 10.47], [1.066, 3.296, 3.45], [1.489, 1.628, 13.056], [1.265, 13.994, 10.207], [6.767, 2.356, 13.378], [13.886, 7.104, 13.648], [8.677, 13.984, 4.982], [8.493, 10.345, 6.682], [5.795, 7.212, 5.371], [11.808, 0.436, 11.344], [5.943, 8.975, 9.913], [4.347, 8.865, 13.661], [8.101, 13.309, 12.197], [1.04, 9.045, 6.972], [11.936, 6.516, 9.154], [3.852, 4.072, 5.162], [11.937, 3.474, 10.184], [7.971, 10.977, 0.902], [5.531, 5.549, 13.305], [11.496, 8.333, 7.579], [11.523, 10.552, 8.981], [11.606, 1.896, 3.074], [3.551, 13.041, 10.774], [6.224, 9.567, 6.044], [10.258, 1.588, 13.465], [3.457, 8.343, 11.328], [2.819, 6.087, 4.164], [5.231, 4.442, 9.612], [6.657, 11.272, 11.468], [3.012, 6.608, 1.58], [12.849, 11.151, 4.116], [7.048, 5.57, 2.406]], "S": [[13.767, 1.591, 4.182], [10.904, 3.832, 13.233], [13.641, 9.551, 2.695], [8.767, 6.12, 1.093], [0.03, 10.555, 8.622], [12.598, 4.559, 8.257], [3.58, 7.538, 5.689], [10.105, 12.68, 11.119], [3.101, 8.92, 1.492], [11.195, 1.46, 9.212], [6.14, 6.754, 8.818], [2.326, 3.404, 0.008], [13.063, 8.244, 6.015], [6.713, 0.657, 4.144], [8.353, 13.221, 0.366], [8.436, 1.485, 11.757], [8.397, 9.998, 12.661], [6.246, 7.588, 13.788], [11.744, 7.597, 0.068], [7.846, 4.373, 4.094], [11.65, 9.362, 11.0], [0.931, 0.208, 7.933], [6.078, 7.447, 3.123], [0.869, 2.092, 10.917], [9.319, 12.334, 3.629], [13.849, 5.461, 12.14], [11.876, 13.021, 6.876], [12.456, 12.955, 2.875], [0.627, 6.448, 1.572], [7.059, 4.379, 12.175], [3.152, 2.409, 3.854]], "Se": [[0.905, 11.64, 5.231], [11.51, 11.356, 0.28], [3.775, 13.702, 6.461], [8.588, 2.303, 1.336], [11.564, 4.398, 2.911], [13.459, 12.723, 11.037], [5.397, 4.248, 1.304]], "Te": [[9.842, 8.712, 3.191], [4.661, 10.265, 7.975], [8.563, 9.643, 9.179], [7.73, 12.902, 7.2], [0.859, 9.007, 12.127], [5.373, 11.275, 13.911], [3.02, 13.624, 13.323], [9.815, 5.817, 10.566], [13.395, 1.074, 0.461], [5.416, 10.916, 3.982], [5.031, 1.184, 10.225], [1.819, 6.94, 8.725], [0.506, 5.273, 5.045], [7.472, 3.707, 7.712], [10.17, 2.0, 5.449], [3.448, 5.705, 11.767], [9.504, 7.099, 6.292], [3.24, 3.504, 7.659]]}}, "structure_relaxed_by_dft": {"cubic_cell_side_angstrom": 13.996, "positions_angstrom": {"Ge": [[10.394, 10.707, 4.791], [13.91, 12.382, 7.154], [8.254, 6.103, 8.382], [9.941, 4.246, 1.205], [0.716, 3.701, 1.39], [0.589, 13.869, 2.518], [5.665, 13.025, 5.264], [12.368, 1.339, 7.099], [6.251, 4.703, 5.604], [11.709, 9.197, 1.48], [10.47, 10.698, 12.168], [5.077, 1.499, 7.356], [13.95, 6.99, 10.461], [1.093, 3.227, 3.801], [1.631, 1.718, 12.917], [1.282, 0.031, 10.183], [6.721, 2.356, 13.447], [13.759, 6.869, 13.59], [8.639, 13.979, 4.92], [8.474, 10.32, 6.612], [5.76, 7.193, 5.428], [11.721, 0.502, 11.352], [5.928, 8.849, 9.855], [4.264, 8.819, 13.625], [8.025, 13.254, 12.24], [1.064, 9.094, 7.033], [11.878, 6.541, 9.162], [3.87, 4.134, 5.215], [11.705, 3.483, 10.16], [7.966, 10.839, 0.87], [5.517, 5.549, 13.284], [11.492, 8.343, 7.521], [11.419, 10.569, 8.846], [11.499, 1.878, 3.048], [3.536, 12.986, 10.643], [6.186, 9.565, 6.029], [10.197, 1.51, 13.568], [3.417, 8.389, 11.274], [2.755, 6.109, 4.216], [5.23, 4.173, 9.648], [6.624, 11.242, 11.375], [2.989, 6.477, 1.622], [12.868, 11.141, 4.016], [7.031, 5.602, 2.424]], "S": [[13.723, 1.487, 4.153], [10.83, 3.785, 13.234], [13.602, 9.463, 2.633], [8.735, 6.15, 1.094], [13.971, 10.657, 8.613], [12.484, 4.554, 8.271], [3.533, 7.588, 5.723], [10.058, 12.678, 11.119], [2.951, 8.776, 1.485], [11.101, 1.388, 9.158], [6.094, 6.713, 8.76], [2.505, 3.456, 0.056], [13.116, 8.269, 5.983], [6.662, 0.661, 4.061], [8.276, 13.131, 0.457], [8.425, 1.47, 11.846], [8.372, 9.935, 12.548], [6.198, 7.606, 13.808], [11.629, 7.435, 0.078], [7.881, 4.433, 4.106], [11.663, 9.405, 10.871], [0.893, 0.264, 7.903], [5.97, 7.423, 3.145], [1.031, 2.23, 10.804], [9.343, 12.335, 3.587], [13.811, 5.304, 12.031], [11.861, 13.05, 6.666], [12.488, 12.908, 2.683], [0.475, 6.082, 1.576], [7.058, 4.345, 12.206], [3.184, 2.396, 3.952]], "Se": [[0.969, 11.659, 5.128], [11.458, 11.254, 0.236], [3.715, 13.641, 6.361], [8.52, 2.341, 1.453], [11.578, 4.392, 2.917], [13.51, 12.838, 11.265], [5.401, 4.235, 1.347]], "Te": [[9.83, 8.673, 3.228], [4.714, 10.361, 8.011], [8.52, 9.712, 9.137], [7.677, 12.872, 7.11], [0.825, 8.865, 12.284], [5.363, 11.197, 13.901], [3.191, 13.703, 13.215], [9.738, 5.834, 10.549], [13.437, 1.537, 0.394], [5.421, 10.853, 3.898], [5.162, 1.081, 10.024], [1.773, 6.899, 8.68], [0.429, 5.283, 5.18], [7.438, 3.631, 7.683], [10.124, 2.026, 5.431], [3.489, 5.75, 11.67], [9.504, 7.088, 6.248], [3.203, 3.461, 7.68]]}}, "run_times": ["melt and quench on a learned NEP in LAMMPS, and an anneal on PET-MAD-S 1.6, 6 runs (100 atoms): 1,079 to 1,252 s each on 4 vCPUs (AMD EPYC).", "r²SCAN+rVV10 relaxation in VASP, 6 runs (100 atoms): 401 to 1,375 s each on 16 vCPUs (AMD EPYC, Intel Xeon).", "r²SCAN response to a field in VASP, 3 runs (100 atoms): 1,821 to 2,339 s each on 16 vCPUs (AMD EPYC).", "r²SCAN+rVV10 force constants in VASP, 3 runs (100 atoms): 517 to 652 s each on 16 vCPUs (AMD EPYC).", "r²SCAN+rVV10 elastic constants in VASP, 6 runs (100 atoms): 611 to 1,864 s each on 16 vCPUs (AMD EPYC, Intel Xeon).", "HSE06 levels in VASP, 4 runs (100 atoms): 171 to 249 s each on 16 vCPUs (AMD EPYC, Intel Xeon).", "r²SCAN optical spectrum in VASP, 4 runs (100 atoms): 502 to 866 s each on 16 vCPUs (AMD EPYC).", "r²SCAN response to a field in VASP, with no result: 100 s on 16 vCPUs (AMD EPYC)."]}